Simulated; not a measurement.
{"material": "amorphous Si₁₂Te₄₉Se₃₉", "nominal_atomic_percent": {"Se": 39.0, "Si": 12.0, "Te": 49.0}, "how_its_cells_were_made": "A learned potential (a NEP) cooled 6 melts of about 100 atoms (starting temperature 1200 K) at 0.7 K/ps, under 0.3 GPa, and another, PET-MAD, annealed them. VASP, in r²SCAN+rVV10 without spin, then relaxed each glass's atoms and volume at 0 K. The melts were cooled under a load, which was chosen to bring six trial glasses near their measured densities. So fast a quench leaves more disorder than a real glass has, and the composition may really crystallise or unmix.", "cells": 6, "density": {"method": "The volume that VASP's r²SCAN+rVV10 gave after the learned potential's quench.", "known_error": "It was about 4% under the measured density in 32 chalcogenide glasses and films.", "g_per_cm3": 4.79}, "thermal_conductivity": {"method": "Calculated by the harmonic theory of Allen and Feldman, in r²SCAN+rVV10 without spin, by our plane-wave PAW DFT code. That relaxed each cell's atoms again at its volume, to 0.003 eV/Å, and found its force constants by perturbation theory, at 300 eV and Γ. They were interpolated to 4×4×4 wavevectors, with the long-ranged forces of the Born charges. Those forces are left out in cells 2, 3, 4 and 5, and the levels there are smeared by 0.05 eV. A mode's diffusivity sums its couplings to the others by the heat flux, and we gave that sum's delta function a Gaussian's standard deviation of 0.31 to 0.32 meV, which is four spacings of the lower half of the modes. The modes have Bose–Einstein statistics, and the structure is frozen at every temperature. Anharmonicity, the long free paths of sound waves, any electrons' heat and a film's interfaces are left out.", "known_error": "It usually reads low, and it failed its check on changes. For about 35 chalcogenide glasses and films at room temperature, it gave a median of about 0.75 of the measured value, and 0.6 to 1.15 for eight in ten. Most bulk selenides read about 0.7, as did Ge₂Sb₂Te₅, the best-measured film, while one laboratory's films and two Te-rich glasses mostly read high. It followed the changes among bulk Ge–Ga–Se glasses, but among like tellurides it did worse than assuming none. Other temperatures are unchecked, and many such glasses soften or crystallise below 600 K.", "numerical_tests": "In tests on about ten chalcogenide cells, another k-point moved the value at 300 K by up to 4%, and the recommended 500 eV by about 1% at most. Leaving out the Born charges' forces lowered it by 2 to 6%. VASP's force constants, with our own sum, gave 7% more in one cell. Twice the atoms moved GeSe₂'s by −1 ± 3%.", "cautions": ["Some of these results are doubtful; see the notes after them."], "at_300_k_w_per_m_k": 0.128, "its_standard_error_over_the_cells": 0.002, "by_cell_at_300_k_w_per_m_k": {"1": 0.122, "2": 0.124, "3": 0.13, "4": 0.133, "5": 0.128, "6": 0.13}, "thermal_diffusivity_at_300_k_mm2_per_s": 0.109, "by_temperature_w_per_m_k": {"100 K": 0.12, "150 K": 0.124, "200 K": 0.126, "250 K": 0.127, "300 K": 0.128, "400 K": 0.128, "500 K": 0.129, "600 K": 0.129}, "notes_on_the_results": {"cautions": ["In cell 3, some interpolated modes away from Γ are imaginary, and are left out.", "Cell 2: Its response to a field was very uneven, or off by over 10% by the program's estimate, so it was run again without the field."]}}, "minimum_thermal_conductivity": {"method": "Cahill and Pohl's formula, for comparison, with the speeds of sound from Voigt's averages of VASP's r²SCAN+rVV10 elastic constants. For those a learned potential proposed how the ions follow a strain.", "known_error": "It reads high. For about 35 chalcogenides, the value at 300 K was a median 1.3 times the measured one, and 1.1 to 2.1 for eight in ten. Such cells' Young's moduli average about 14% under the measured ones, so the speeds are probably a little low.", "longitudinal_and_transverse_speeds_km_per_s": [2.11, 1.12], "at_300_k_w_per_m_k": 0.23, "at_high_temperature_w_per_m_k": 0.23}, "thermodynamics": {"method": "Our harmonic sums over the same r²SCAN+rVV10 modes of our DFT code, at constant volume.", "known_error": "They weren't checked against measurements. They leave out anharmonicity, expansion, the glass transition and the configurational entropy.", "heat_capacity_j_per_g_k": {"100 K": 0.189, "150 K": 0.216, "200 K": 0.23, "250 K": 0.238, "300 K": 0.244, "400 K": 0.249, "500 K": 0.252, "600 K": 0.254}, "vibrational_entropy_at_300_k_j_per_k_and_mole_of_atoms": 44.9, "zero_point_energy_mev_per_atom": 25.5}, "vibrations": {"method": "Our sums over the same harmonic r²SCAN+rVV10 modes and Allen–Feldman diffusivities of our DFT code, with the cells pooled. A participation ratio is 1 where all atoms share a mode's energy equally.", "known_error": "They weren't checked against measurements. In four cells of various glasses, VASP's wavenumbers agreed within about 5 cm⁻¹ (root mean square). So small a cell describes the lowest band poorly, and overstates a localised mode's participation ratio.", "columns": ["per cent of the modes", "their mean diffusivity in mm²/s", "per cent of the conductivity at 300 K", "their mean participation ratio at Γ", "per cent of the infrared intensity at Γ, by the Born charges of cells 1 and 6"], "by_wavenumber_per_cm": {"0 to 50": [22.3, 0.265, 57.2, 0.43, 4.1], "50 to 100": [29.6, 0.121, 34.2, 0.38, 11.9], "100 to 150": [14.6, 0.036, 5.0, 0.19, 11.6], "150 to 200": [13.2, 0.017, 2.0, 0.1, 9.3], "200 to 250": [8.1, 0.007, 0.5, 0.07, 3.5], "250 to 300": [0.1, 0.0, 0.0, 0.02, 0.2], "300 to 350": [1.9, 0.007, 0.1, 0.05, 4.5], "350 to 400": [3.0, 0.014, 0.3, 0.05, 27.9], "400 to 450": [3.8, 0.011, 0.3, 0.06, 19.4], "450 to 500": [3.2, 0.017, 0.4, 0.06, 7.7], "500 to 550": [0.1, 0.008, 0.0, 0.04, 0.1]}}, "run_times": ["r²SCAN+rVV10 relaxation, perturbation theory with a field and Allen–Feldman sums in our DFT code, 3 runs (100 atoms): 2,726 to 2,851 s each on 16 vCPUs (AMD EPYC).", "r²SCAN+rVV10 relaxation, perturbation theory and Allen–Feldman sums in our DFT code, 4 runs (100 atoms): 998 to 3,026 s each on 16 vCPUs (AMD EPYC)."]}